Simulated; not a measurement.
{"formula": "ZnB9N", "space_group": "R-3m", "property": "electric field gradients and quadrupole couplings", "method": {"name": "r²SCAN", "program": "dft", "known_error": "In our tests on 74 crystals, 83 quadrupole couplings of various elements lay typically 10% from the measured ones, and within 25% four times in five, though small ones can be far off."}, "notes": ["The gradients are for atoms at rest. Vzz is the tensor's principal value of largest size. A coupling is the size of eQVzz/h, for the isotope's tabulated quadrupole moment Q (Stone, IAEA, INDC(NDS)-0833, 2021). A site's number counts its element's sites in the structure's order."], "caution": "Some of these results are doubtful; see the notes after them.", "structure": {"cell": {"a": 5.459, "c": 19.951}, "sites": [["Zn", "6c", 0, 0, 0.1938], ["B", "18h", 0.1077, 0.8923, 0.536], ["B", "18h", 0.1085, 0.8915, 0.067], ["B", "18h", 0.1564, 0.8436, 0.6834], ["N", "6c", 0, 0, 0.2972]], "relaxed_in": "r²SCAN", "starting_structure": "a guess, made by putting other elements into another crystal's structure, and relaxing or resizing it with learned potentials"}, "values": {"sites": {"Zn": {"Vzz_1e21_V_per_m2": -7.06, "asymmetry": 0.0, "isotope": "67Zn", "quadrupole_coupling_size_MHz": 20.8, "highest_NQR_line_MHz": 6.25}, "B1": {"Vzz_1e21_V_per_m2": -1.62, "asymmetry": 0.37, "Vzz_axis": "towards a neighbouring B", "isotope": "11B", "quadrupole_coupling_size_MHz": 1.59, "highest_NQR_line_MHz": 0.814}, "B2": {"Vzz_1e21_V_per_m2": -0.86, "asymmetry": 0.33, "Vzz_axis": "towards a neighbouring B", "isotope": "11B", "quadrupole_coupling_size_MHz": 0.848, "highest_NQR_line_MHz": 0.432}, "B3": {"Vzz_1e21_V_per_m2": -0.063, "asymmetry": 0.91, "Vzz_axis": "at 31° to its shortest bond (to N)", "isotope": "11B", "quadrupole_coupling_size_MHz": 0.062, "highest_NQR_line_MHz": 0.035}, "N": {"Vzz_1e21_V_per_m2": -1.34, "asymmetry": 0.0, "isotope": "14N", "quadrupole_coupling_size_MHz": 0.66, "highest_NQR_line_MHz": 0.495}}}, "ground_state": {"method": "r²SCAN", "program": "dft", "energy_above_hull_meV_per_atom": 1, "magnetic_order": "none"}, "notes_on_the_results": {"notes": ["By Löwdin's projections, B1's p orbital along the axis of Vzz holds 0.95 electrons, and the two across it 0.79 each on average; B2's p orbital along the axis of Vzz holds 0.94 electrons, and the two across it 0.78 each on average; B3's p orbital along the axis of Vzz holds 0.72 electrons, and the two across it 0.76 each on average. These counts move charge from anions to cations, so they compare only between sites with like neighbours, and to about 0.03 electron. In our tests an imbalance of under 0.2 electron followed the gradient poorly.", "Where the asymmetry is near 1, Vzz's sign and axis say little.", "The remaining notes are on the crystal's structure and ground state.", "At its size, the gap in r²SCAN is typically 20 to 40% too narrow, by our tests, and can be under half the real one."]}, "run_times": {"this_property": ["r²SCAN single point with electric field gradients (22 atoms, 245 k-points): 8 s on 4 vCPUs (AMD EPYC).", "r²SCAN single point (22 atoms, 245 k-points): 11 s on 4 vCPUs (AMD EPYC).", "Together these used 76 vCPU-seconds."]}}